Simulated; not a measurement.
{"material": "La(001) on La₂O₃(0001) (A-type sesquioxide structure)", "family": "metal films on oxides and halides", "design": {"metal": "La(001)", "substrate": "La2O3(0001)"}, "interface": "La(001) on La₂O₃(0001) (A-type sesquioxide structure)", "metal_structure": "fcc", "model": "A clean film on a clean face, at 0 K. It is strained to a common cell with at least six of its atoms to a layer, and never to a smaller one or a multiple of that, even where the two lattices match, so it usually meets the face at many different sites. The work of adhesion is the work to part them, or twice the metal's surface energy if that is less. The contact angle follows from it by the Young–Dupré equation.", "method": "r²SCAN+rVV10 with PAW at 450 eV, in the DFT code. The learned potential PET-MAD searched for the face's reconstruction and the film's placing, and DFT relaxed the lowest that it found, with the ceramic's lower half held and the film's outer layers rigid. There is no dipole correction. Each material's crystal and surface energy, and an insulator's band edges, were calculated once beforehand, and aren't among this design's timed runs.", "check_against_measurements": {"summary": "The work of adhesion was compared with published wetting, mostly read at second hand (Harding 1970, Ogino 1973, Li 1992, Gladkikh 2015, and others). Nearly all is of liquid drops, whose works were divided by 0.78, the median ratio of the liquids' measured tensions to the calculated surface energies. On 46 pairs, changes were 0.73 J/m² off, against 0.84 for predicting none, but changes of substrate alone were no better than predicting none, and Fe, Co and Ni on silica came out about 1 J/m² too low. So the least change is supported only for a change of metal. A single contact angle, fitted to all pairs, does better, at 0.60. Pairs that reacted in the laboratory were left out, though some are allowed here, such as Ti on MgO. The angle was not scored, and the height and the barrier are unchecked. Three pairs that were found later, on Y₂O₃ and BaTiO₃, were missed by 0.4 to 0.6 J/m², and leave those figures nearly as they are. Only 16 of the listed crystals were compared, so the rest are unchecked, as are films of Sb, Bi and compounds.", "properties": {"work of adhesion": {"bar": "missed, with an error in a change of 0.73 J/m² where at most 0.45 was allowed, and 73% of signs right where 80% were needed", "least_change_taken_as_resolved": "0.8 J/m²"}}, "failed": {"a work of adhesion's change between two substrates": "an error in a change of 0.68 J/m², against a bar of 0.45 and 0.60 for predicting no change"}}, "warnings": ["A barrier below about 1 eV may be no barrier at all, since r²SCAN's Fermi level stops near its own conduction edge, which lies up to 0.8 eV below HSE06's.", "To fit the cell, the film is strained by over 7% in one direction, far more than a thick film would hold. The work to part is that strained film's, while the metal's surface energy, which sets the contact angle and caps the work of adhesion, is the unstrained one."], "caution": "Some of these results are doubtful; see the notes after them.", "work_of_adhesion_J_per_m2": 1.3, "work_to_part_J_per_m2": 1.3, "work_to_part_before_sides_relax_J_per_m2": 1.7, "work_to_part_by_PET_MAD_J_per_m2": 1.32, "contact_angle_degrees": 56, "metal_surface_energy_J_per_m2": 0.84, "ceramic_surface_energy_mean_of_both_faces_J_per_m2": 0.98, "first_layer_above_highest_ceramic_atom_angstrom": 2.29, "first_layer_to_nearest_ceramic_atom": {"La–O": {"least_angstrom": 2.33, "mean_angstrom": 2.38}, "La–La": {"least_angstrom": 3.74, "mean_angstrom": 3.81}}, "in_the_top_angstrom_of_a_cell_of_the_bare_face": "1 O and 1 La", "area_angstrom2": 133.7, "film_principal_strains": [0.0622, -0.0801], "angle_as_laid_between_film_shortest_in_plane_bond_and_face_shortest_repeat_degrees": 10.9, "k_mesh": [3, 2, 1], "electron_barrier_with_HSE06_edges_eV": 0.79, "ceramic_HSE06_gap_on_its_mesh_eV": 5.29, "barrier_range_over_the_middle_atoms_eV": 0.29, "barrier_definition": "The bulk's HSE06 conduction edge, lined up on the electrostatic potential at the slab's middle atoms, less the slab's r²SCAN+rVV10 Fermi level. The range is the span of those atoms' line-ups. That span is between single sites of a thin, relaxed slab, and isn't the mean's error. In 173 test designs the innermost atoms alone moved the mean by at most about 0.25 eV.", "bulk_HSE06_and_r2SCAN_edges_seconds_on_16_CPUs": 53, "registry": "Every atom of the first layer ends atop one O of the ceramic, within 0.33 Å sideways.", "structure_relaxed_by_PET_MAD": {"cell_angstrom": [[-7.857, 0.0, 0.0], [-1.964, -17.012, 0.0], [0.0, 0.0, 32.225]], "elements": ["O", "O", "O", "O", "O", "O", "O", "O", "O", "O", "La", "La", "La", "La", "La", "La", "La", "La", "La", "La", "O", "O", "O", "O", "O", "O", "O", "O", "O", "O", "La", "La", "La", "La", "La", "La", "La", "La", "La", "La", "O", "O", "O", "O", "O", "O", "O", "O", "O", "O", "O", "O", "O", "O", "O", "O", "O", "O", "O", "O", "La", "La", "La", "La", "La", "La", "La", "La", "La", "La", "O", "O", "O", "O", "O", "O", "O", "O", "O", "O", "La", "La", "La", "La", "La", "La", "La", "La", "La", "La", "O", "O", "O", "O", "O", "O", "O", "O", "O", "O", "La", "La", "La", "La", "La", "La", "La", "La", "La", "La", "La", "La", "La", "La", "La", "La", "La", "La", "La", "La", "La", "La", "La", "La", "La", "La", "La", "La", "La", "La", "La", "La", "La", "La", "La", "La", "La", "La", "La", "La"], "positions_angstrom": [[-7.852, -11.337, 5.5], [-3.923, -11.337, 5.5], [-5.888, -7.935, 5.5], [-7.852, -4.532, 5.5], [-1.959, -7.935, 5.5], [-3.923, -4.532, 5.5], [-5.888, -1.13, 5.5], [-1.959, -1.13, 5.5], [-5.888, -14.739, 5.5], [-1.959, -14.739, 5.5], [-5.876, -12.462, 6.103], [-1.947, -12.462, 6.103], [-3.911, -9.06, 6.103], [-5.876, -5.658, 6.103], [-7.84, -9.06, 6.103], [-1.947, -5.658, 6.103], [-3.911, -2.256, 6.103], [-7.84, -2.256, 6.103], [-3.911, -15.865, 6.103], [-7.84, -15.865, 6.103], [-7.876, -13.624, 7.606], [-3.948, -13.624, 7.606], [-5.912, -10.222, 7.606], [-7.876, -6.819, 7.606], [-1.983, -10.222, 7.606], [-3.948, -6.819, 7.606], [-5.912, -3.417, 7.606], [-1.983, -3.417, 7.606], [-3.948, -0.014, 7.606], [-0.019, -0.014, 7.606], [-7.853, -11.338, 9.084], [-3.925, -11.338, 9.084], [-5.889, -7.936, 9.084], [-7.853, -4.534, 9.084], [-1.96, -7.936, 9.084], [-3.925, -4.534, 9.084], [-5.889, -1.131, 9.084], [-1.96, -1.131, 9.084], [-5.889, -14.74, 9.084], [-1.96, -14.74, 9.084], [-5.893, -12.475, 9.743], [-1.964, -12.475, 9.743], [-3.929, -9.073, 9.743], [-5.893, -5.67, 9.743], [-7.857, -9.073, 9.743], [-1.964, -5.67, 9.743], [-3.929, -2.268, 9.743], [-7.857, -2.268, 9.743], [-3.929, -15.878, 9.743], [-7.857, -15.878, 9.743], [-7.849, -11.342, 11.584], [-3.92, -11.343, 11.582], [-5.901, -7.938, 11.58], [-7.867, -4.534, 11.583], [-1.972, -7.937, 11.583], [-3.937, -4.532, 11.586], [-5.889, -1.131, 11.588], [-1.959, -1.133, 11.582], [-5.879, -14.744, 11.582], [-1.95, -14.744, 11.584], [-5.887, -12.475, 12.157], [-1.959, -12.475, 12.158], [-3.939, -9.073, 12.156], [-5.902, -5.67, 12.157], [-7.867, -9.072, 12.156], [-1.975, -5.669, 12.158], [-3.923, -2.264, 12.161], [-7.854, -2.266, 12.159], [-3.917, -15.877, 12.162], [-7.845, -15.873, 12.161], [-7.802, -13.611, 13.841], [-3.875, -13.617, 13.843], [-5.873, -10.209, 13.831], [-7.897, -6.806, 13.834], [-1.955, -10.203, 13.824], [-3.976, -6.795, 13.829], [-5.921, -3.396, 13.839], [-1.99, -3.397, 13.845], [-5.868, -17.006, 13.844], [-1.949, -17.008, 13.85], [-7.788, -11.35, 15.177], [-3.868, -11.335, 15.181], [-5.895, -7.933, 15.181], [-7.92, -4.533, 15.19], [-1.958, -7.941, 15.174], [-3.994, -4.538, 15.183], [-5.924, -1.136, 15.188], [-1.987, -1.133, 15.205], [-5.86, -14.746, 15.196], [-1.942, -14.746, 15.197], [-5.811, -12.474, 16.038], [-1.888, -12.459, 16.028], [-3.925, -9.067, 16.024], [-5.97, -5.669, 16.033], [-7.856, -9.085, 16.024], [-2.038, -5.688, 16.02], [-3.962, -2.273, 16.039], [-7.875, -2.272, 16.053], [-3.898, -15.878, 16.057], [-7.818, -15.88, 16.04], [-9.869, -19.292, 18.42], [-5.903, -19.274, 18.383], [-11.692, -15.904, 18.428], [-8.068, -22.701, 18.396], [-11.984, -22.664, 18.369], [-11.592, -29.541, 18.373], [-9.805, -26.145, 18.369], [-13.767, -26.045, 18.372], [-9.774, -32.916, 18.384], [-15.495, -29.496, 18.398], [-12.763, -18.034, 21.275], [-8.84, -17.185, 21.264], [-6.298, -14.491, 21.253], [-11.255, -21.466, 21.222], [-7.389, -20.703, 21.276], [-13.052, -27.538, 21.187], [-10.508, -24.656, 21.244], [-6.704, -24.342, 21.077], [-12.209, -30.741, 21.257], [-9.012, -27.882, 21.056], [-10.191, -19.336, 24.11], [-6.852, -17.635, 24.11], [-11.37, -15.934, 24.11], [-9.012, -22.738, 24.11], [-13.53, -21.037, 24.11], [-11.173, -27.842, 24.11], [-7.834, -26.141, 24.11], [-12.352, -24.44, 24.11], [-9.995, -31.244, 24.11], [-14.513, -29.543, 24.11], [-12.45, -18.486, 26.725], [-9.111, -16.784, 26.725], [-5.771, -15.083, 26.725], [-11.272, -21.888, 26.725], [-7.932, -20.187, 26.725], [-13.432, -26.991, 26.725], [-10.093, -25.29, 26.725], [-6.754, -23.589, 26.725], [-12.254, -30.394, 26.725], [-8.914, -28.692, 26.725]]}, "structure_relaxed_by_DFT": {"cell_angstrom": [[-7.857, 0.0, 0.0], [-1.964, -17.012, 0.0], [0.0, 0.0, 32.225]], "elements": ["O", "O", "O", "O", "O", "O", "O", "O", "O", "O", "La", "La", "La", "La", "La", "La", "La", "La", "La", "La", "O", "O", "O", "O", "O", "O", "O", "O", "O", "O", "La", "La", "La", "La", "La", "La", "La", "La", "La", "La", "O", "O", "O", "O", "O", "O", "O", "O", "O", "O", "O", "O", "O", "O", "O", "O", "O", "O", "O", "O", "La", "La", "La", "La", "La", "La", "La", "La", "La", "La", "O", "O", "O", "O", "O", "O", "O", "O", "O", "O", "La", "La", "La", "La", "La", "La", "La", "La", "La", "La", "O", "O", "O", "O", "O", "O", "O", "O", "O", "O", "La", "La", "La", "La", "La", "La", "La", "La", "La", "La", "La", "La", "La", "La", "La", "La", "La", "La", "La", "La", "La", "La", "La", "La", "La", "La", "La", "La", "La", "La", "La", "La", "La", "La", "La", "La", "La", "La", "La", "La"], "positions_angstrom": [[-7.852, -11.337, 5.5], [-3.923, -11.337, 5.5], [-5.888, -7.935, 5.5], [-7.852, -4.532, 5.5], [-1.959, -7.935, 5.5], [-3.923, -4.532, 5.5], [-5.888, -1.13, 5.5], [-1.959, -1.13, 5.5], [-5.888, -14.739, 5.5], [-1.959, -14.739, 5.5], [-5.876, -12.462, 6.103], [-1.947, -12.462, 6.103], [-3.911, -9.06, 6.103], [-5.876, -5.658, 6.103], [-7.84, -9.06, 6.103], [-1.947, -5.658, 6.103], [-3.911, -2.256, 6.103], [-7.84, -2.256, 6.103], [-3.911, -15.865, 6.103], [-7.84, -15.865, 6.103], [-7.876, -13.624, 7.606], [-3.948, -13.624, 7.606], [-5.912, -10.222, 7.606], [-7.876, -6.819, 7.606], [-1.983, -10.222, 7.606], [-3.948, -6.819, 7.606], [-5.912, -3.417, 7.606], [-1.983, -3.417, 7.606], [-3.948, -0.014, 7.606], [-0.019, -0.014, 7.606], [-7.853, -11.338, 9.084], [-3.925, -11.338, 9.084], [-5.889, -7.936, 9.084], [-7.853, -4.534, 9.084], [-1.96, -7.936, 9.084], [-3.925, -4.534, 9.084], [-5.889, -1.131, 9.084], [-1.96, -1.131, 9.084], [-5.889, -14.74, 9.084], [-1.96, -14.74, 9.084], [-5.893, -12.475, 9.743], [-1.964, -12.475, 9.743], [-3.929, -9.073, 9.743], [-5.893, -5.67, 9.743], [-7.857, -9.073, 9.743], [-1.964, -5.67, 9.743], [-3.929, -2.268, 9.743], [-7.857, -2.268, 9.743], [-3.929, -15.878, 9.743], [-7.857, -15.878, 9.743], [-7.85, -11.35, 11.529], [-3.925, -11.35, 11.525], [-5.9, -7.936, 11.523], [-7.865, -4.536, 11.535], [-1.975, -7.94, 11.521], [-3.94, -4.539, 11.524], [-5.896, -1.133, 11.512], [-1.955, -1.131, 11.539], [-5.869, -14.75, 11.536], [-1.962, -14.752, 11.52], [-5.887, -12.48, 12.182], [-1.957, -12.485, 12.185], [-3.939, -9.08, 12.186], [-5.899, -5.673, 12.181], [-7.866, -9.078, 12.178], [-1.979, -5.675, 12.182], [-3.935, -2.263, 12.184], [-7.844, -2.265, 12.187], [-3.909, -15.881, 12.191], [-7.847, -15.878, 12.195], [-7.846, -13.622, 13.692], [-3.873, -13.626, 13.733], [-5.904, -10.212, 13.678], [-7.896, -6.831, 13.712], [-1.954, -10.214, 13.686], [-3.953, -6.801, 13.692], [-5.89, -3.362, 13.708], [-2.018, -3.404, 13.725], [-5.924, -17.057, 13.722], [-1.896, -17.019, 13.719], [-7.792, -11.361, 15.131], [-3.876, -11.366, 15.149], [-5.922, -7.924, 15.129], [-7.917, -4.542, 15.153], [-1.972, -7.951, 15.127], [-3.987, -4.542, 15.139], [-5.926, -1.132, 15.177], [-1.995, -1.175, 15.167], [-5.82, -14.755, 15.174], [-1.941, -14.752, 15.184], [-5.869, -12.482, 15.862], [-1.864, -12.446, 15.916], [-3.952, -9.07, 15.877], [-5.94, -5.655, 15.862], [-7.867, -9.125, 15.902], [-2.047, -5.687, 15.899], [-3.969, -2.282, 15.997], [-7.889, -2.284, 15.909], [-3.894, -15.968, 15.858], [-7.793, -15.856, 15.992], [-9.919, -19.306, 18.34], [-5.97, -19.395, 18.329], [-11.648, -15.846, 18.309], [-8.129, -22.675, 18.266], [-11.841, -22.772, 18.25], [-11.781, -29.541, 18.272], [-9.832, -26.02, 18.237], [-13.884, -26.109, 18.225], [-9.697, -32.853, 18.336], [-15.37, -29.581, 18.267], [-12.425, -18.258, 21.503], [-9.268, -16.802, 21.454], [-5.725, -14.809, 21.433], [-11.288, -21.662, 21.527], [-8.038, -20.246, 21.429], [-13.318, -27.035, 21.391], [-10.078, -25.058, 21.465], [-6.7, -23.606, 21.359], [-12.316, -30.404, 21.509], [-8.874, -28.429, 21.278], [-10.18, -19.214, 23.986], [-6.841, -17.512, 23.986], [-11.359, -15.811, 23.986], [-9.002, -22.616, 23.986], [-13.52, -20.915, 23.986], [-11.162, -27.719, 23.986], [-7.823, -26.018, 23.986], [-12.341, -24.317, 23.986], [-9.984, -31.122, 23.986], [-14.502, -29.421, 23.986], [-12.439, -18.363, 26.602], [-9.1, -16.662, 26.602], [-5.761, -14.961, 26.602], [-11.261, -21.765, 26.602], [-7.921, -20.064, 26.602], [-13.422, -26.869, 26.602], [-10.082, -25.168, 26.602], [-6.743, -23.466, 26.602], [-12.243, -30.271, 26.602], [-8.904, -28.57, 26.602]]}, "notes_on_the_results": {"warnings": ["The first layer's atoms have moved sideways against one another by 1.4 Å in rms, so that layer has turned or rearranged under the rest of the film, and the results are for that structure. In PET-MAD this placing takes 1.32 J/m² to part, against a median of 1.29 for all 16.", "The ceramic's highest atom, from which the height is taken, is one O that stands 0.21 Å higher than the top of the bare face. It needn't have risen alone.", "Relaxed from where they part, the two sides would give 1.39 J/m². The work to part is less, since a side lies lower when it's relaxed as it was first made."]}, "run_times": ["search of a film's placings with PET-MAD (140 atoms): 143 s on 16 vCPUs (AMD EPYC).", "r²SCAN+rVV10 relaxation of a slab, 5 runs (40 to 140 atoms): 60 to 1,780 s each on 16 vCPUs (AMD EPYC, Intel Xeon).", "r²SCAN+rVV10 levels of a slab (140 atoms): 215 s on 16 vCPUs (Intel Xeon)."]}